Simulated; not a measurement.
{"formula": "Cu3O2(SeO4)", "space_group": "Cmcm", "property": "electric field gradients and quadrupole couplings", "method": {"name": "r²SCAN+U (U = 3 eV on Cu)", "program": "dft", "known_error": "In our tests on 74 crystals, none a known magnet or with a U, 83 quadrupole couplings lay typically 10% from the measured ones, but small ones can be far off, and in four salts with nearly degenerate d orbitals Fe's Mössbauer splittings were mostly 1.6 to 3 times too large."}, "notes": ["The gradients are for atoms at rest. Vzz is the tensor's principal value of largest size. A coupling is the size of eQVzz/h, for the isotope's tabulated quadrupole moment Q (Stone, IAEA, INDC(NDS)-0833, 2021). A site's number counts its element's sites in the structure's order.", "The gradients are those of the magnetic state, whose order, uneven filling of the orbitals or slight distortion can give a site a gradient or an asymmetry that the structure's symmetry forbids. Where it makes a site's atoms differ, the largest is given. An NQR line leaves out the hyperfine field of that order, which would split it.", "The remaining notes are on the crystal's structure and ground state.", "In our tests on ten oxides and oxychlorides of divalent Cu, the gap in r²SCAN with a U missed measured ones by 0.4 eV on average, and was from 1.0 too narrow to 0.4 too wide.", "r²SCAN+U can choose the wrong magnetic order, or give one to a crystal that really has none."], "caution": "The crystal's structure or ground state is in some doubt; see the notes after the results.", "structure": {"cell": {"a": 7.784, "b": 12.485, "c": 5.257}, "sites": [["Cu", "4c", 0, 0.0279, 0.25], ["Cu", "8g", 0.1913, 0.4227, 0.25], ["Se", "4c", 0, 0.7006, 0.25], ["O", "8e", 0.1756, 0, 0], ["O", "8f", 0, 0.383, 0.0044], ["O", "8g", 0.1771, 0.7675, 0.25]], "relaxed_in": "r²SCAN+U (U = 3 eV on Cu)", "starting_structure": "a calculated one from the Alexandria database"}, "values": {"sites": {"Cu1": {"Vzz_1e21_V_per_m2": -6.75, "asymmetry": 0.19, "Vzz_axis": "along b", "isotope": "63Cu", "quadrupole_coupling_size_MHz": 35.9, "highest_NQR_line_MHz": 18.1}, "Cu2": {"Vzz_1e21_V_per_m2": -16.4, "asymmetry": 0.02, "Vzz_axis": "at 84° to its shortest bond (to O)", "isotope": "63Cu", "quadrupole_coupling_size_MHz": 87.3, "highest_NQR_line_MHz": 43.7}, "Se": {"Vzz_1e21_V_per_m2": -7.02, "asymmetry": 0.57}, "O1": {"Vzz_1e21_V_per_m2": -6.37, "asymmetry": 0.52, "isotope": "17O", "quadrupole_coupling_size_MHz": 3.94, "highest_NQR_line_MHz": 1.13}, "O2": {"Vzz_1e21_V_per_m2": 16.6, "asymmetry": 0.43, "isotope": "17O", "quadrupole_coupling_size_MHz": 10.3, "highest_NQR_line_MHz": 2.99}, "O3": {"Vzz_1e21_V_per_m2": 18.7, "asymmetry": 0.09, "isotope": "17O", "quadrupole_coupling_size_MHz": 11.6, "highest_NQR_line_MHz": 3.46}}}, "ground_state": {"method": "r²SCAN+U", "program": "dft", "energy_above_hull_meV_per_atom": 62, "magnetic_order": "antiferromagnetic"}, "notes_on_the_results": {"notes": ["By Löwdin's projections, Cu1's d orbitals hold 9.30 electrons, and dxy + dx²−y² − (dxz + dyz)/2 − dz² is −0.59, with z along the axis of Vzz; Cu2's d orbitals hold 9.28 electrons, and dxy + dx²−y² − (dxz + dyz)/2 − dz² is −0.63, with z along the axis of Vzz. These counts move charge from anions to cations, so they compare only between sites with like neighbours, and to about 0.03 electron. A positive imbalance makes Vzz more positive, but uneven p orbitals, which aren't counted, often outweigh it.", "The remaining notes are on the crystal's structure and ground state.", "The crystal's relaxation moved far from the starting structure.", "The crystal's relaxation began in space group Cmc2_1 with 20 atoms in the primitive cell, and ended within 0.03 Å of the higher symmetry of space group Cmcm.", "The electrons with a U may settle in several states, and this is the lowest that a search found in this cell."]}, "run_times": {"this_property": ["r²SCAN+U single point with electric field gradients (40 atoms, 126 k-points, spin-polarised): 3.3 min on 16 vCPUs (Intel Xeon).", "r²SCAN+U single point (40 atoms, 126 k-points, spin-polarised): 5.7 min on 16 vCPUs (Intel Xeon).", "Together these used 2.4 vCPU-hours."]}}